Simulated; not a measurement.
{"formula": "RbSrZnCl5", "space_group": "C2/c", "property": "band gap", "method": {"name": "HSE06, without phonons or spin–orbit coupling, but for the values that name the coupling", "program": "dft"}, "values": {"band_gap_eV": 6.16, "gap_type": "direct", "valence_top_at": "Γ", "conduction_bottom_at": "Γ", "least_direct_gap_eV": 6.16, "band_gap_with_spin_orbit_eV": 6.14}, "structure": {"cell": {"a": 9.032, "b": 12.286, "c": 9.808, "beta": 112.86}, "sites": [["Rb", "4e", 0, 0.3556, 0.25], ["Sr", "4a", 0, 0, 0], ["Zn", "4e", 0, 0.6852, 0.25], ["Cl", "4e", 0, 0.1021, 0.25], ["Cl", "8f", 0.1232, 0.2109, 0.6344], ["Cl", "8f", 0.17, 0.423, 0.9341]], "relaxed_in": "r²SCAN+rVV10", "starting_structure": "a calculated one from the Alexandria database"}, "ground_state": {"method": "r²SCAN+rVV10", "program": "dft", "energy_above_hull_meV_per_atom": 56, "band_gap_eV": 5.29, "magnetic_order": "none"}, "notes_on_the_results": {"notes": ["The gap with spin–orbit coupling is HSE06's, less the 0.02 eV that the coupling takes from the gap in r²SCAN on this structure."], "on_the_method": {"known_error": "In our tests on 19 halides to which it gave over 6 eV, HSE06 was 2 eV narrower than the measured gap on average."}}, "run_times": {"this_property": ["HSE06 single point with band energies (16 atoms, 12 k-points, bands at 4 k-points): 20 s on 16 vCPUs (Intel Xeon).", "r²SCAN single point (16 atoms, 3×3×3 k-mesh): 15 s on 4 vCPUs (Intel Xeon).", "r²SCAN single point (16 atoms, 84 k-points): 13 s on 16 vCPUs (Intel Xeon).", "r²SCAN single point with band energies (16 atoms, 3×3×3 k-mesh, bands at 55 k-points): 14 s on 16 vCPUs (Intel Xeon).", "r²SCAN single point with band energies (16 atoms, 3×3×3 k-mesh, bands at 5 k-points): 14 s on 4 vCPUs (Intel Xeon).", "r²SCAN+SOC single point with band energies (16 atoms, 3×3×3 k-mesh, with a search for the band edges over many further k-points): 20 s on 16 vCPUs (Intel Xeon).", "Together these used 20 vCPU-minutes.", "Of these, the runs added for a study of the band edges with spin–orbit coupling (methods run: r²SCAN, r²SCAN+SOC) used 14 vCPU-minutes.", "A calculation may also rest on runs that weren't added for it."]}}